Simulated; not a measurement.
{"formula": "TaV5W4", "space_group": "P4/mmm", "property": "relaxed structure and formation energy", "method": {"name": "r²SCAN", "program": "dft", "known_error": "On alloys and other crystals with few anions or none in our tests, it missed measured formation enthalpies by 0.05 eV per atom and volumes by 1.5% on average. Its competing phases and elements may have used any of our builds. Put on one zero, their energies agreed within 0.13 meV per atom in nine of ten, but about one magnetic run in fifty ended in another state."}, "notes": ["A learned potential took the relaxation's first steps, and DFT finished it. No distortion of lower symmetry was looked for, except any that an order of spins or orbitals brings, so the crystal may be unstable against one.", "The values with spin–orbit coupling rest on a further run, with no atom moved. All the others leave it out.", "The hull is built from a list of measured and predicted phases of these elements, in the same method. Most of those were relaxed by a learned potential and then loosely by DFT, which in a few left the potential's cell as it was.", "In our tests the cohesive energies of 22 transition metals missed by 0.4 eV per atom on average, and a compound carries its elements' errors in proportion.", "The states at the Fermi level are averaged over about 0.1 eV.", "A label such as V1 counts that element's sites, in the structure's order.", "The formation energy is relative to bcc Ta, bcc V and bcc W.", "Our list of phases has no other structure of this formula, so none was compared."], "structure": {"cell": {"a": 3.078, "c": 15.477}, "sites": [["Ta", "1a", 0, 0, 0], ["V", "1d", 0.5, 0.5, 0.5], ["V", "2h", 0.5, 0.5, 0.1071], ["V", "2h", 0.5, 0.5, 0.3028], ["W", "2g", 0, 0, 0.2029], ["W", "2g", 0, 0, 0.4014]], "relaxed_in": "r²SCAN", "before_relaxation": {"source": "a calculated one from the Alexandria database", "space_group": "P4/mmm", "cell": {"a": 3.095, "c": 15.583}, "sites": [["Ta", "1a", 0, 0, 0], ["V", "1d", 0.5, 0.5, 0.5], ["V", "2h", 0.5, 0.5, 0.1065], ["V", "2h", 0.5, 0.5, 0.3027], ["W", "2g", 0, 0, 0.2024], ["W", "2g", 0, 0, 0.4011]]}}, "values": {"formation_energy_eV_per_atom": -0.058, "energy_above_hull_meV_per_atom": 59, "cohesive_energy_eV_per_atom": 6.38, "band_gap_eV": 0.0, "states_at_fermi_level_per_eV_per_atom": 1.01, "unenhanced_sommerfeld_coefficient_mJ_per_K2_per_mol_of_atoms": 2.39, "density_g_per_cm3": 13.26, "volume_Å3_per_atom": 14.66, "magnetic_order": "none", "formation_energy_with_spin_orbit_eV_per_atom": -0.05, "band_gap_with_spin_orbit_eV": 0.0, "states_at_fermi_level_with_spin_orbit_per_eV_per_atom": 1.02, "dimensions_of_bonding": 3, "is_polar": false, "nearest_neighbours_Å": {"V–W": 2.63, "Ta–V": 2.74}, "neighbours": {"Ta": "8 V at 2.74 Å, 4 Ta at 3.08 Å and 2 W at 3.14 Å", "V1": "8 W at 2.66 Å and 6 V (2 at 3.05 and 4 at 3.08 Å)", "V2": "4 W at 2.63 Å, 4 Ta at 2.74 Å and 6 V (1 at 3.03, 4 at 3.08 and 1 at 3.32 Å)", "V3": "8 W (4 at 2.66 and 4 at 2.67 Å) and 6 V (1 at 3.03, 1 at 3.05 and 4 at 3.08 Å)", "W1": "8 V (4 at 2.63 and 4 at 2.67 Å), 5 W (1 at 3.07 and 4 at 3.08 Å) and 1 Ta at 3.14 Å", "W2": "8 V at 2.66 Å and 6 W (1 at 3.05, 1 at 3.07 and 4 at 3.08 Å)"}, "lowest_mixture_of_other_formulas": [{"formula": "TaV4W", "space_group": "F-43m", "share_of_atoms": 0.467, "formation_energy_eV_per_atom": -0.13, "structure_is_from": "OQMD"}, {"formula": "VW2", "space_group": "I4/mmm", "share_of_atoms": 0.467, "formation_energy_eV_per_atom": -0.096, "structure_is_from": "OQMD"}, {"formula": "Ta2V3W", "space_group": "R-3m", "share_of_atoms": 0.067, "formation_energy_eV_per_atom": -0.171, "structure_is_from": "Alexandria"}], "energy_above_that_mixture_meV_per_atom": 59}, "notes_on_the_results": {"notes": ["No lower state came from starting with parallel or opposed spins."]}, "run_times": {"relaxation_and_ground_state": ["The learned potential PET-OMat, first guess at the structure, which DFT may not use (10 atoms): 8 s on 4 vCPUs (AMD EPYC).", "r²SCAN single point, 11 runs (10 atoms): from 11 s (256 k-points, light settings) to 30 s (64 k-points, spin-polarised) on 4 vCPUs (AMD EPYC), summing to 3.9 min.", "r²SCAN single point, 6 runs (20 atoms, 128 k-points, spin-polarised, light settings): 11 to 20 s each on 16 vCPUs (AMD EPYC), summing to 1.7 min.", "r²SCAN relaxation (10 atoms, 288 k-points, 4 steps): 10 s on 16 vCPUs (AMD EPYC).", "r²SCAN single point with band energies (10 atoms, 324 k-points, bands at 162 k-points): 10 s on 16 vCPUs (AMD EPYC).", "r²SCAN single point with density of states (10 atoms, 162 k-points, 1,296-point k-mesh for the density of states): 21 s on 4 vCPUs (AMD EPYC).", "r²SCAN+SOC single point with density of states (10 atoms, 162 k-points, 1,296-point k-mesh for the density of states): 24 s on 16 vCPUs (AMD EPYC).", "Together these used 57 vCPU-minutes."]}}